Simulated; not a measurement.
{"formula": "Sr3Ca2Au", "space_group": "Immm", "property": "orbital make-up of the electronic states", "method": {"name": "r²SCAN, with Löwdin's projections of the states", "program": "our DFT code", "known_error": "In our tests on 61 crystals, our DFT code and VASP agreed within 0.05 eV on a centre and 1 point on a share nine times in ten, but another choice of orbitals often changes a share by 10 to 60% of itself, and typically moves a centre by 0.1 eV, or by 0.3 for an early metal's d and 0.7 for a metal's p."}, "notes": ["Our DFT code projects the states on free atoms' orbitals, made orthogonal by Löwdin's method, and our own script averages over energy, so counts and shares are approximate.", "A shell's centre is the mean energy of the middle 80% of its filled states, over all its element's atoms, and its marks are the means around their 10% and 90% points. Its count includes its share of the bonds, so a formally empty shell has one too.", "Energies are from the Fermi level, and states are counted down to −12 eV. A shell may have gaps between its marks, so its centre is a mean and needn't be a level. Weight in a distant band can pull a mark far out, and the centre too.", "Densities of states are of both spins, and are converged to about 5%, except beside narrow peaks and in dips. Those at the Fermi level are averaged over about 0.1 eV, so beside a steep edge they take in its tail.", "The rest of the states lies in shells that aren't named, such as most elements' outer s, or in no orbital, as between the atoms. Most metals' empty p shells aren't projected on, so their neighbours' counts and shares take in part of that weight.", "The empty d shells of Sr and Ca are projected on for the shares, and not for the counts.", "The d shells of Sr and Ca are wide enough to take in part of the neighbours' states, so their weight at the Fermi level can be too high.", "These states are calculated without spin–orbit coupling, which would split Au 5d."], "structure": {"cell": {"a": 4.242, "b": 6.061, "c": 21.162}, "sites": [["Sr", "2a", 0, 0, 0], ["Sr", "4i", 0, 0, 0.3931], ["Ca", "4i", 0, 0, 0.2049], ["Au", "2d", 0.5, 0, 0.5]], "relaxed_in": "r²SCAN", "starting_structure": "a calculated one from the Alexandria database"}, "values": {"filled_shells": {"Au 5d": {"electrons_per_atom": 9.9, "centre_eV": -5.06, "lower_mark_eV": -5.2, "upper_mark_eV": -4.9}}, "states_at_the_fermi_level_per_eV_per_atom": 0.78, "mean_states_per_eV_per_atom_in_ranges_from_the_fermi_level": {"−1.5 to 0 eV": 0.66, "−0.3 to 0 eV": 0.79, "0 to 0.3 eV": 0.89, "0 to 1.5 eV": 1.39}, "shares_at_the_fermi_level_percent": {"Sr 4d": 43, "Ca 3d": 28, "the rest": 28}, "states_at_the_fermi_level_per_eV_per_atom_of_its_element": {"Sr 4d": 0.67, "Ca 3d": 0.67, "Au 5d": 0.022}}, "ground_state": {"method": "r²SCAN", "program": "our DFT code", "energy_above_hull_meV_per_atom": 69, "magnetic_order": "none"}, "notes_on_the_results": {"notes": ["Within 1.5 eV of the Fermi level the density of states, per eV and atom and averaged over about 0.1 eV, is highest (1.73) at +1.05 eV. Within 1.5 eV of the Fermi level it is lowest (0.47) at the lower end of that range."]}, "run_times": {"this_property": ["Our DFT code, r²SCAN single point with density of states, 2 runs (6 atoms, 9×9×9 k-mesh, 16×16×16 k-mesh for the density of states): 40 to 51 s each on 16 vCPUs.", "Of these, the runs added for the analysis of the shells (methods run: r²SCAN) used 14 vCPU-minutes.", "Of these, the runs added for the analysis of the Fermi level (methods run: r²SCAN) used 11 vCPU-minutes.", "A calculation may also rest on runs that weren't added for it."]}}